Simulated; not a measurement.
{"formula": "SrO", "space_group": "Pm-3m", "property": "Bader charges", "method": {"name": "r²SCAN, with Bader's analysis of the density", "program": "our DFT code", "known_error": "In our tests on over 100 crystals, our DFT code's and VASP's mean charges of an element differed by 0.01 e in the median, and by about 0.3 e at most, in perchlorates, where our DFT code's match a calculation with all the electrons."}, "notes": ["A Bader charge is not an oxidation state: in a salt it's usually smaller, and in an alloy it also counts how the atoms share the space.", "Our own script averages the atoms' charges, and gives any maximum of the density on a bond between two like atoms of a non-metal or metalloid to those atoms.", "The remaining notes are on the crystal's structure and ground state.", "The gap in r²SCAN is typically 20 to 30% too narrow, by our tests."], "values": {"mean_charges_e": {"Sr": 1.53, "O": -1.53}, "mean_basin_volumes_Å3": {"Sr": 15.2, "O": 14.7}}, "structure": {"cell": {"a": 3.103}, "sites": [["Sr", "1a", 0, 0, 0], ["O", "1b", 0.5, 0.5, 0.5]], "relaxed_in": "r²SCAN", "starting_structure": "a calculated one from the Open Quantum Materials Database"}, "ground_state": {"method": "r²SCAN", "program": "our DFT code", "energy_above_hull_meV_per_atom": 381, "magnetic_order": "none"}, "notes_on_the_results": {"notes": ["The remaining notes are on the crystal's structure and ground state.", "The crystal lies 381 meV per atom above another structure of this formula, a measured one (COD 7200689) in space group Fm-3m."]}, "run_times": {"this_property": ["Our DFT code, r²SCAN single point with Bader charges (2 atoms, 1,372 k-points): 2 s on 4 vCPUs (AMD EPYC)."]}}